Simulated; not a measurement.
{"formula": "Mg2MnSe3", "space_group": "Imm2", "property": "phonon spectrum", "method": {"name": "harmonic phonons by finite displacements in r²SCAN+rVV10", "program": "The DFT code for the forces and phonopy 4.13 for the dynamical matrices, with our own scripts for the force constants, their interpolation and the sums", "known_error": "In our tests of r²SCAN on magnetic insulators, mostly with a U, the highest optical frequency at Γ, without any longitudinal shift, was typically 1% from the measured one and at worst 35% (17 crystals), and the entropy, which lacks the spins' part, up to 22% too low (4). Those tests had phonopy's usual interpolation, and not this one, which hasn't been tested against measurement. It's least sure for the softest sound waves, which it can make too stiff or too soft, and so for the displacements, above all in layers, chains or molecules."}, "notes": ["The force constants are from frozen waves at 6 distinct wavevectors, on a superlattice that is at least 8 Å across. One further wave was calculated apart, and the interpolation doesn't use it.", "Its magnetic state has less symmetry than its space group, as has any distortion that comes with it, which can split modes, and where it makes two kinds of one named point, the softer is listed.", "The LO–TO splitting is from Born charges and ε∞ found by perturbation theory with PBEsol+U, on the crystal as relaxed in PBEsol+U, with a U of 3.9 eV on Mn, so the longitudinal modes and the highest frequency are less sure than the rest.", "The optical frequencies at Γ are without the shift of the longitudinal modes.", "On a superlattice under 10 Å across the displacements may be off by 5% or more, since it has few of the long waves on which they rest.", "The sums over the modes are given whether or not the crystal survives to each temperature, and leave out anharmonicity, thermal expansion and the spins' part.", "An instability between the calculated wavevectors could be missed, as could a weak one to a uniform strain.", "The Debye temperature is that of a Debye spectrum with the same mean frequency, and can lie far from the usual one, which rests on the sound waves.", "Wavevectors q are in the reciprocal axes of the conventional cell. After ≡ comes the shortest equivalent one.", "The remaining notes are on the crystal's structure and ground state.", "Without a U, the gap in r²SCAN+rVV10 of a compound with moments on an open d shell can be several times too narrow.", "r²SCAN+rVV10 can choose the wrong magnetic order, or give one to a crystal that really has none."], "structure": {"cell": {"a": 4.164, "b": 12.519, "c": 5.9}, "sites": [["Mg", "4d", 0, 0.3338, 0], ["Mn", "2a", 0, 0, -0.0005], ["Se", "2b", 0, 0.5, 0.2555], ["Se", "4d", 0, 0.1653, 0.2475]], "relaxed_in": "r²SCAN+rVV10", "starting_structure": "a calculated one from the Alexandria database"}, "values": {"has_imaginary_modes": false, "highest_frequency_cm-1": 329, "optical_frequencies_at_gamma_cm-1": [65, 72, 103, 106, 159, 161, 215, 216, 217, 274, 275, 276, 277, 283, 294], "highest_longitudinal_frequency_at_gamma_cm-1": 329, "frequencies_at_zone_boundary_cm-1": {"q = (0, 0, 1) ≡ (0, 1, 0)": [39, 42, 65, 65, 75, 76, 106, 111, 173, 216, 219, 226, 274, 274, 277, 295, 299, 324], "q = (0, 1/2, 1/2)": [50, 51, 57, 60, 62, 66, 120, 127, 165, 216, 219, 226, 273, 275, 276, 288, 300, 325], "q = (1/2, 0, 1/2)": [52, 52, 73, 80, 98, 99, 159, 160, 168, 212, 218, 218, 273, 275, 277, 281, 289, 301], "q = (1/2, 1/2, 0)": [68, 70, 73, 75, 89, 89, 144, 149, 174, 213, 218, 219, 271, 274, 275, 284, 303, 305]}, "dispersion_cm-1": {"(ζ, 0, 0)": {"ζ = 0": [0, 0, 0, 65, 72, 103, 106, 159, 161, 215, 217, 224, 274, 275, 276, 283, 294, 323], "ζ = 1/4*": [33, 52, 78, 90, 92, 95, 95, 161, 165, 213, 216, 225, 272, 276, 281, 283, 286, 316], "ζ = 1/2*": [59, 73, 76, 78, 83, 94, 141, 161, 166, 214, 219, 219, 271, 273, 276, 284, 302, 306], "ζ = 3/4*": [56, 58, 62, 65, 72, 102, 129, 132, 165, 213, 221, 221, 267, 274, 278, 293, 305, 312], "ζ = 1": [39, 42, 65, 65, 75, 76, 106, 111, 173, 216, 219, 226, 274, 274, 277, 295, 299, 324]}, "(0, ζ, 0)": {"ζ = 0": [0, 0, 0, 65, 72, 103, 106, 159, 161, 216, 217, 222, 274, 276, 277, 283, 293, 323], "ζ = 1/4*": [11, 19, 29, 62, 73, 99, 102, 152, 165, 216, 218, 223, 274, 276, 277, 284, 295, 323], "ζ = 1/2*": [22, 36, 56, 57, 75, 89, 92, 142, 169, 216, 219, 225, 274, 275, 277, 287, 298, 323], "ζ = 3/4*": [32, 49, 51, 75, 75, 81, 86, 127, 172, 216, 219, 226, 274, 274, 277, 292, 299, 324], "ζ = 1": [39, 42, 65, 65, 75, 76, 106, 111, 173, 216, 219, 226, 274, 274, 277, 295, 299, 324]}, "(0, 0, ζ)": {"ζ = 0": [0, 0, 0, 65, 72, 103, 106, 159, 161, 215, 216, 227, 274, 275, 276, 277, 294, 329], "ζ = 1/4*": [31, 32, 58, 62, 68, 87, 89, 157, 162, 216, 218, 226, 274, 275, 277, 280, 296, 328], "ζ = 1/2*": [50, 56, 57, 58, 59, 60, 112, 149, 154, 216, 220, 225, 272, 276, 276, 289, 300, 324], "ζ = 3/4*": [42, 46, 48, 49, 72, 73, 128, 132, 155, 216, 223, 224, 272, 274, 277, 298, 299, 320], "ζ = 1": [39, 42, 65, 65, 75, 76, 106, 111, 173, 216, 219, 226, 274, 274, 277, 295, 299, 324]}}, "density_of_states": {"bin_width_cm-1": 20, "percent_of_modes": [0, 2, 8, 14, 9, 3, 2, 7, 5, 0, 11, 5, 0, 15, 12, 5, 1]}, "mean_frequency_cm-1": 179, "mean_frequency_by_element_cm-1": {"Mg": 250, "Mn": 163, "Se": 137}, "debye_temperature_of_the_mean_frequency_K": 344, "widest_gap_cm-1": 40, "branch_groups": [{"branches": 9, "range_cm-1": [0, 174], "kinetic_energy_percent": {"Se": 75, "Mn": 13, "Mg": 12}}, {"branches": 3, "range_cm-1": [211, 227], "kinetic_energy_percent": {"Mn": 58, "Se": 41}}, {"branches": 6, "range_cm-1": [267, 329], "kinetic_energy_percent": {"Mg": 82, "Se": 17}}], "zero_point_energy_meV_per_atom": 33.3, "vibrational_free_energy_meV_per_atom": {"50 K": 33, "100 K": 28, "200 K": 8, "298 K": -22, "600 K": -157, "1000 K": -396}, "vibrational_entropy_J_per_K_mol_atoms": {"50 K": 4.7, "100 K": 12.4, "200 K": 25.1, "298 K": 34.0, "600 K": 50.7, "1000 K": 63.3}, "isochoric_heat_capacity_J_per_K_mol_atoms": {"50 K": 7.6, "100 K": 14.8, "200 K": 21.2, "298 K": 23.1, "600 K": 24.5, "1000 K": 24.8}, "isochoric_specific_heat_at_298_K_J_per_g_K": 0.407, "mean_on_site_force_constant_N_per_m": {"Mg": 99, "Mn": 104, "Se": 115}, "rms_displacement_along_one_axis_at_298_K_Å": {"Mg": 0.129, "Mn": 0.129, "Se": 0.121}, "rms_displacement_along_one_axis_at_0_K_Å": {"Mg": 0.061, "Mn": 0.052, "Se": 0.047}, "rms_displacement_by_axis_at_298_K_Å": {"Mg": {"a": 0.127, "b": 0.128, "c": 0.133}, "Mn": {"a": 0.13, "b": 0.126, "c": 0.13}, "Se": {"a": 0.12, "b": 0.118, "c": 0.124}}}, "ground_state": {"method": "r²SCAN+rVV10", "program": "dft", "energy_above_hull_meV_per_atom": 32, "magnetic_order": "antiferromagnetic"}, "notes_on_the_results": {"notes": ["For the interpolation, each force constant, apart from the dipoles' part, which is summed by Ewald's method, is shared among its pair's periodic images, with weights that fall as the seventh power of their distance, and the shares are then adjusted to meet Born and Huang's conditions of rotational invariance and zero stress. That leaves the modes at the superlattice's own wavevectors as they were calculated.", "Calculated apart, the lowest mode is 20 cm⁻¹ at q = (1/8, 1/8, 0), where the interpolation gives 19.", "The zone's boundary is listed only where a wave doubles the cell. The softest mode there has 62% of its kinetic energy on Se and 32% on Mn, and moves the atoms mostly along a.", "The forces are those of its calculated antiferromagnetic order at 0 K.", "The dispersion's lines are in the reciprocal axes of the conventional cell, and run from Γ up to the wave that doubles the primitive cell. A point with * is interpolated, which is least sure for the lowest branches, and can make a real mode imaginary, or an imaginary one real. At ζ = 0 the longitudinal modes have their shift for that direction. On a superlattice under 10 Å across, a low mode with * can be off by half or more, as one was in our test of HfVGe. The moments make some equivalent directions unlike. Each line is only one of those, and its indices don't say which."]}, "run_times": {"this_property": ["r²SCAN+rVV10 single point, 95 runs (spin-polarised): from 8 s (12 atoms, 64 k-points) to 1.9 min (96 atoms, 8 k-points) on 16 vCPUs (AMD EPYC), summing to 43 min.", "PBEsol+U single point (12 atoms, 36 k-points, spin-polarised): 17 s on 4 vCPUs (AMD EPYC).", "PBEsol+U single point (12 atoms, 135 k-points, spin-polarised): 9 s on 16 vCPUs (AMD EPYC).", "PBEsol+U relaxation (12 atoms, 36 k-points, spin-polarised, 4 steps): 10 s on 16 vCPUs (AMD EPYC).", "PBEsol+U single point with band energies, 4 runs (12 atoms, 135 k-points, spin-polarised): from 15 s (bands at 15 k-points) to 26 s (bands at 87 k-points) on 16 vCPUs (AMD EPYC), summing to 78 s.", "PBEsol+U DFPT permittivity and Born charges with their ground state (12 atoms, 50 k-points, further k-points of its own for the field's response, spin-polarised): 63 s on 16 vCPUs (AMD EPYC).", "phonopy, phonon spectrum and thermal properties from given force constants (6 atoms): 2 s on 4 vCPUs (AMD EPYC).", "phonopy, phonon spectrum and thermal properties from given force constants (6 atoms): 10 s on 1 vCPU (Intel Xeon).", "phonopy, phonon density of states from given force constants (6 atoms): 4 s on 1 vCPU (Intel Xeon).", "phonopy, phonon dispersion from given force constants (6 atoms): 1 s on 1 vCPU (Intel Xeon).", "Together these used 12 vCPU-hours."]}}